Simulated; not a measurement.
{"formula": "BaSn2S5", "space_group": "Pccn", "property": "relaxed structure and ground state", "method": {"name": "AM05", "program": "VASP 6.6.1", "in_general": "The crystal is relaxed with density functional theory in VASP, a plane-wave PAW code, using AM05, a GGA functional, with spin. DFT starts from a learned potential's guess (PET-MAD or PET-OMat) where that lies near the starting structure, and from the starting structure too where the guess goes far. A few collinear magnetic orders are tried wherever a moment survives, and the relaxation keeps the starting symmetry unless such an order lowers it. All this is at 0 K, for perfectly ordered crystals, without zero-point energy, spin–orbit coupling, a Hubbard U or long-range dispersion forces. VASP gives the energies, forces and stresses, and our own optimiser moves the atoms and the cell, with the stress corrected for the finite cutoff."}, "structure": {"cell": {"a": 6.671, "b": 10.697, "c": 11.46}, "sites": [["Ba", "4c", 0.25, 0.25, 0.1985], ["Sn", "8e", 0.2464, 0.5594, 0.4733], ["S", "4d", 0.25, 0.75, 0.3468], ["S", "8e", 0.0494, 0.5273, 0.6497], ["S", "8e", 0.0727, 0.1357, 0.4366]], "relaxed_in": "AM05", "starting_structure": "a measured one from the Crystallography Open Database", "before_relaxation": {"space_group": "Pccn", "cell": {"a": 6.674, "b": 10.607, "c": 11.394}, "sites": [["Ba", "4c", 0.25, 0.25, 0.198], ["Sn", "8e", 0.2465, 0.5596, 0.4728], ["S", "4d", 0.25, 0.75, 0.3455], ["S", "8e", 0.0501, 0.5292, 0.6492], ["S", "8e", 0.0702, 0.1349, 0.4349]]}}, "values": {"volume_Å3_per_atom": 25.56, "density_g_per_cm3": 4.35, "band_gap_eV": 1.62, "least_direct_gap_eV": 1.7, "magnetic_order": "none"}, "measured": ["Measured at an unlisted temperature: a = 6.674 Å, b = 10.607 Å and c = 11.394 Å (Luo et al., Inorganic Chemistry, 2012; COD 4331672). The relaxed volume is 1.4% larger. In the measured cell, the relaxed fractional coordinates put every atom within 0.03 Å of its measured place."], "notes_on_the_results": {"notes": ["Relaxed BaSn₂S₅: space group Pccn, 32 atoms in the primitive cell, 25.56 Å³ per atom, 4.35 g/cm³", "Neighbours: Ba has 10 S at 3.22 to 3.56 Å. Sn has 5 S at 2.44 to 2.60 Å [SnS₅ trigonal bipyramid]. S1 has 2 Sn at 2.50 Å (109° apart) and 2 Ba at 3.38 Å. S2 has 2 Sn at 2.44 and 2.60 Å (91° apart) and 2 Ba at 3.30 and 3.56 Å. S3 has 2 Sn at 2.45 and 2.54 Å (95° apart) and 2 Ba at 3.22 and 3.45 Å. The shortest Sn–Sn distance is 3.58 Å.", "Elemental S couldn't be calculated in AM05, so there is no formation energy.", "Magnetism: no moments survive from a start with parallel spins.", "Band gap (AM05): 1.62 eV, indirect, from a point near k = (0, 0, 0.39) to Γ. At their nearest, the two edges' k-points lie 0.21 Å⁻¹ apart. The least direct gap is 1.70 eV, at Γ. Here k is in the reciprocal axes of the conventional cell."]}, "run_times": {"this_calculation": ["The learned potential PET-MAD, first guess at the structure, which DFT may not use (32 atoms): 12 s on 4 vCPUs (AMD EPYC).", "VASP, AM05 single point, 2 runs (32 atoms): 3.5 min (8 k-points, spin-polarised, light settings) and 4.9 min (24 k-points) on 32 vCPUs (AMD EPYC).", "The learned potential PET-OMat, finite-difference Hessian to precondition DFT's relaxation (32 atoms): 22 s on 4 vCPUs (AMD EPYC).", "VASP, AM05 relaxation (32 atoms, 8 k-points, 3 steps): 5.6 min on 32 vCPUs (AMD EPYC).", "VASP, AM05 single point with band energies (32 atoms, 12 k-points, bands at 81 k-points): 27 min on 32 vCPUs (AMD EPYC).", "Together these used 22 vCPU-hours."]}}